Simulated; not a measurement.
{"formula": "AgBiCr4O14", "space_group": "I4", "property": "Raman spectrum", "method": {"name": "harmonic modes at Γ, from force constants, Born charges and Raman tensors by perturbation theory in r²SCAN, with Placzek's formula for a powder's areas at 532 nm and 300 K, off resonance", "program": "The DFT code, with our own scripts for the modes, their symmetries and their areas", "known_error": "In our tests on 40 insulators, half of 110 measured Raman lines were met within 1.4%, and nine in ten within 7%; the line of largest area was the one that is measured strongest in 8 of 10 crystals (whose spectra we took from memory), and no efficiency was set against a measured one."}, "notes": ["Strongest means of largest area. Widths aren't calculated, and a narrow line may stand taller.", "A mode whose frequency is imaginary or zero has no Raman strength.", "Only a few kinds of bond are examined in naming a mode's motion, so it may also stretch others.", "A negative frequency is an imaginary one.", "The vibrations are calculated without spin–orbit coupling, which can shift them with such heavy atoms.", "Stability away from Γ wasn't calculated.", "The remaining notes are on the crystal's structure and ground state.", "With spin–orbit coupling a gap in r²SCAN is usually too narrow, so it needn't be nearer the real one than the gap without."], "caution": "Some of these results are doubtful; see the notes after them.", "structure": {"cell": {"a": 8.537, "c": 8.056}, "sites": [["Ag", "2a", 0, 0, -0.0075], ["Bi", "2a", 0, 0, 0.4107], ["Cr", "8c", 0.1205, 0.3379, 0.7104], ["O", "4b", 0, 0.5, 0.1861], ["O", "8c", 0.0724, 0.246, 0.8743], ["O", "8c", 0.0991, 0.2256, 0.5491], ["O", "8c", 0.1031, 0.8015, 0.2227]], "relaxed_in": "r²SCAN", "starting_structure": "a measured one from the Crystallography Open Database"}, "values": {"lines_allowed_by_symmetry": 42, "strongest_line_cm-1": 968, "strongest_line_percent_of_area": 27, "strongest_line_efficiency_1e-9_per_cm_per_sr": 2000, "total_efficiency_1e-9_per_cm_per_sr": 7600, "lines": [{"frequency_cm-1": -22, "symmetry": "B", "area_percent_of_strongest": null, "kinetic_energy_and_motion": "O 84%, Cr 16%; bends Cr₂O₇ groups"}, {"frequency_cm-1": 43, "symmetry": "E", "area_percent_of_strongest": null, "kinetic_energy_and_motion": "O 48%, Ag 23%, Bi 20%"}, {"frequency_cm-1": 59, "symmetry": "A", "area_percent_of_strongest": 29, "kinetic_energy_and_motion": "O 81%; bends Cr₂O₇ groups"}, {"frequency_cm-1": 63, "symmetry": "B", "area_percent_of_strongest": 26, "kinetic_energy_and_motion": "O 67%, Cr 33%"}, {"frequency_cm-1": 68, "symmetry": "E", "area_percent_of_strongest": 5, "kinetic_energy_and_motion": "O 44%, Ag 24%, Cr 18%"}, {"frequency_cm-1": 71, "symmetry": "A", "area_percent_of_strongest": 5, "kinetic_energy_and_motion": "Ag 71%, O 19%"}, {"frequency_cm-1": 82, "symmetry": "A", "area_percent_of_strongest": 2, "kinetic_energy_and_motion": "O 47%, Bi 34%, Cr 18%"}, {"frequency_cm-1": 82, "symmetry": "E", "area_percent_of_strongest": 1, "kinetic_energy_and_motion": "O 43%, Bi 33%, Cr 23%"}, {"frequency_cm-1": 96, "symmetry": "B", "area_percent_of_strongest": 26, "kinetic_energy_and_motion": "O 77%, Cr 23%"}, {"frequency_cm-1": 98, "symmetry": "E", "area_percent_of_strongest": 6, "kinetic_energy_and_motion": "O 56%, Ag 27%"}, {"frequency_cm-1": 115, "symmetry": "A", "area_percent_of_strongest": "<1", "kinetic_energy_and_motion": "O 52%, Bi 26%, Cr 15%; turns Cr₂O₇ groups"}, {"frequency_cm-1": 132, "symmetry": "E", "area_percent_of_strongest": 5, "kinetic_energy_and_motion": "O 76%, Cr 15%"}, {"frequency_cm-1": 144, "symmetry": "E", "area_percent_of_strongest": 1, "kinetic_energy_and_motion": "O 73%, Cr 25%"}, {"frequency_cm-1": 146, "symmetry": "A", "area_percent_of_strongest": "<1", "kinetic_energy_and_motion": "O 96%; bends Cr₂O₇ groups"}, {"frequency_cm-1": 181, "symmetry": "B", "area_percent_of_strongest": 4, "kinetic_energy_and_motion": "O 77%, Cr 23%"}, {"frequency_cm-1": 228, "symmetry": "A", "area_percent_of_strongest": 1, "kinetic_energy_and_motion": "O 86%; bends Cr₂O₇ groups"}, {"frequency_cm-1": 230, "symmetry": "A", "area_percent_of_strongest": 2, "kinetic_energy_and_motion": "O 73%, Cr 27%; bends Cr₂O₇ groups"}, {"frequency_cm-1": 244, "symmetry": "E", "area_percent_of_strongest": 18, "kinetic_energy_and_motion": "O 80%, Cr 19%; bends Cr₂O₇ groups"}, {"frequency_cm-1": 254, "symmetry": "B", "area_percent_of_strongest": 9, "kinetic_energy_and_motion": "O 87%; bends Cr₂O₇ groups"}, {"frequency_cm-1": 282, "symmetry": "B", "area_percent_of_strongest": 14, "kinetic_energy_and_motion": "O 88%; bends Cr₂O₇ groups"}, {"frequency_cm-1": 326, "symmetry": "A", "area_percent_of_strongest": "<1", "kinetic_energy_and_motion": "O 98%; bends Cr₂O₇ groups"}, {"frequency_cm-1": 331, "symmetry": "E", "area_percent_of_strongest": "<1", "kinetic_energy_and_motion": "O 96%; bends Cr₂O₇ groups"}, {"frequency_cm-1": 339, "symmetry": "B", "area_percent_of_strongest": "<1", "kinetic_energy_and_motion": "O 99%; bends Cr₂O₇ groups"}, {"frequency_cm-1": 371, "symmetry": "E", "area_percent_of_strongest": 2, "kinetic_energy_and_motion": "O 76%, Cr 24%; bends Cr₂O₇ groups"}, {"frequency_cm-1": 377, "symmetry": "B", "area_percent_of_strongest": 7, "kinetic_energy_and_motion": "O 89%; bends Cr₂O₇ groups"}, {"frequency_cm-1": 378, "symmetry": "B", "area_percent_of_strongest": 2, "kinetic_energy_and_motion": "O 85%; bends Cr₂O₇ groups"}, {"frequency_cm-1": 379, "symmetry": "E", "area_percent_of_strongest": 13, "kinetic_energy_and_motion": "O 87%; bends Cr₂O₇ groups"}, {"frequency_cm-1": 383, "symmetry": "E", "area_percent_of_strongest": 3, "kinetic_energy_and_motion": "O 85%, Cr 15%; bends Cr₂O₇ groups"}, {"frequency_cm-1": 390, "symmetry": "A", "area_percent_of_strongest": 8, "kinetic_energy_and_motion": "O 89%; bends Cr₂O₇ groups"}, {"frequency_cm-1": 407, "symmetry": "A", "area_percent_of_strongest": 6, "kinetic_energy_and_motion": "O 81%, Cr 19%; bends Cr₂O₇ groups"}, {"frequency_cm-1": 504, "symmetry": "A", "area_percent_of_strongest": 6, "kinetic_energy_and_motion": "Cr 73%, O 27%; stretches Cr–O symmetrically"}, {"frequency_cm-1": 507, "symmetry": "B", "area_percent_of_strongest": "<1", "kinetic_energy_and_motion": "Cr 69%, O 31%; stretches Cr–O symmetrically"}, {"frequency_cm-1": 823, "symmetry": "E", "area_percent_of_strongest": 2, "kinetic_energy_and_motion": "O 76%, Cr 24%; stretches Cr–O"}, {"frequency_cm-1": 883, "symmetry": "B", "area_percent_of_strongest": 21, "kinetic_energy_and_motion": "O 64%, Cr 36%; stretches Cr–O antisymmetrically"}, {"frequency_cm-1": 900, "symmetry": "E", "area_percent_of_strongest": 2, "kinetic_energy_and_motion": "O 63%, Cr 37%; stretches Cr–O antisymmetrically"}, {"frequency_cm-1": 902, "symmetry": "A", "area_percent_of_strongest": 4, "kinetic_energy_and_motion": "O 63%, Cr 37%; stretches Cr–O antisymmetrically"}, {"frequency_cm-1": 931, "symmetry": "B", "area_percent_of_strongest": 5, "kinetic_energy_and_motion": "O 77%, Cr 23%; stretches Cr–O"}, {"frequency_cm-1": 950, "symmetry": "E", "area_percent_of_strongest": 10, "kinetic_energy_and_motion": "O 94%; stretches Cr–O"}, {"frequency_cm-1": 968, "symmetry": "A", "area_percent_of_strongest": 100, "kinetic_energy_and_motion": "O 87%; stretches Cr–O symmetrically"}, {"frequency_cm-1": 994, "symmetry": "B", "area_percent_of_strongest": 6, "kinetic_energy_and_motion": "O 75%, Cr 25%; stretches Cr–O"}, {"frequency_cm-1": 1003, "symmetry": "E", "area_percent_of_strongest": 12, "kinetic_energy_and_motion": "O 73%, Cr 27%; stretches Cr–O antisymmetrically"}, {"frequency_cm-1": 1013, "symmetry": "A", "area_percent_of_strongest": 7, "kinetic_energy_and_motion": "O 71%, Cr 29%; stretches Cr–O antisymmetrically"}], "optical_modes_by_where_symmetry_allows_them": {"Raman": "13B", "Raman and infrared": "14A + 15E"}, "mean_electronic_permittivity": 4.84}, "ground_state": {"method": "r²SCAN", "program": "dft", "energy_above_hull_meV_per_atom": 0, "magnetic_order": "none"}, "notes_on_the_results": {"notes": ["Its lines under 50 cm⁻¹ aren't counted among the strongest, in the shares or in the efficiencies. They lie close to the laser's own line, and their areas go nearly as the inverse square of an unsure frequency. As calculated, and in percent of the strongest line above 50 cm⁻¹, the area is 2 at 43 cm⁻¹.", "In the vibration at 968 cm⁻¹, with the largest move of an atom taken as 0.1 Å, the first-order changes of length include −0.03 to +0.12 Å for Cr–O (1.59 to 1.74 Å long, and changing most at 1.63), −0.09 to −0.07 Å for Bi–O (2.38 to 2.44 Å long, and changing most at 2.38) and −0.05 to −0.04 Å for Ag–O (2.39 to 2.66 Å long, and changing most at 2.66).", "For the three strongest lines above 50 cm⁻¹, the sites with at least 15% of the kinetic energy are: O3 (45%) and O4 (34%) in the A line at 968 cm⁻¹; O1 (26%), O3 (24%) and O2 (22%) in the A line at 59 cm⁻¹; Cr (33%), O1 (30%) and O2 (20%) in the B line at 63 cm⁻¹. An element's sites are numbered in the structure's order.", "With a least direct gap of only 2.07 eV in r²SCAN, the Raman strengths are rough, and in our test a gap of 1.2 eV gave ZnO the wrong strongest line. They grow fast as a gap narrows, so any error in the gap shows in them, and a laser of 2.33 eV that is near the real gap, or above it, gives other strengths, by resonance.", "The lowest frequency is too near zero to tell whether the crystal would distort, since for such a vibration a real one under 30 cm⁻¹ can't be told from an imaginary one.", "Polar modes are given at their transverse frequencies, with only the Raman area that is scattered within about 15 cm⁻¹ of those. Their longitudinal and oblique waves scatter at other frequencies, up to 1053 cm⁻¹, and are left out of the lines, the total and the shares.", "The remaining notes are on the crystal's structure and ground state.", "Without spin–orbit coupling, a wide gap in r²SCAN of an oxide of Bi is typically within about 10% of the measured edge of absorption."]}, "run_times": {"this_property": ["r²SCAN DFPT Γ-point phonons, permittivity and Born charges with their ground state (20 atoms, 4×4×4 k-mesh, further k-points of its own for the field's response): 75 s on 16 vCPUs (AMD EPYC).", "r²SCAN DFPT Raman tensors and χ⁽²⁾ with their ground state (20 atoms, 4×4×4 k-mesh, further k-points of its own for the field's response): 63 s on 16 vCPUs (AMD EPYC).", "Together these used 37 vCPU-minutes."]}}